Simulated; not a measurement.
{"material": "Pm-3n W(111) on P4/mmm NbRu(110)", "family": "joints between two conductors", "design": {"substrate": "NbRu", "film": "W Pm-3n", "fit": 1}, "method": "One abrupt interface between two stoichiometric slabs in vacuum, at 0 K, with the film strained to the substrate. Indices are on the axes of each space group's standard setting. Each crystal was relaxed beforehand in r²SCAN+rVV10 in VASP. The learned potential PET-MAD ranked its faces and endings, and with D3 chose the arrangement, and but for magnetic metals and some other magnets set the film's thinning and inner displacements and each slab's far face, which DFT holds as they are. r²SCAN+rVV10 in our DFT code (PAW, 480 eV, dipole correction) relaxed up to 6 Å on each side of the interface, and the same atoms of each slab alone, for up to three pairs of endings. The values are those of the pair with the highest work of separation less the cost of its two cuts, which is the potential's less what the bare slabs gain in DFT.", "check_against_measurements": {"summary": "The works were compared with published values for 30 pairs. The 6 pairs of solid elements, whose values rest on estimated surface energies, were 0.27 J/m² off (root mean square), but the 24 of a metal on a carbide, nitride or boride, mostly measured as liquid drops and then raised by 28% (the median by which the solid metals' calculated surface energies exceed their liquids' measured surface tensions), were 1.3 J/m² too high on average, and their differences hardly beat predicting none (1.15 against 1.26 J/m²). The work functions of 41 faces, nearly all of elements, were 0.31 eV off, and 0.11 eV too low on average. Works between other compounds, and the distance, are unchecked. About a fifth of the library was added after this comparison: most of its magnets, ordered alloys and semimetals, every crystal of over 24 atoms, and those with Pr, Nd or a noble gas.", "properties": {"work of separation": {"bar": "missed, with an error in a change of 1.18 J/m², against a bar of 0.45 and 1.44 for predicting no change", "least_change_taken_as_resolved": "1.45 J/m²"}, "contact potential": {"bar": "missed, with an error in a change of 0.41 eV, against a bar of 0.30 and 0.82 for predicting no change", "least_change_taken_as_resolved": "0.45 eV"}}}, "warnings": ["Nothing tests how far the two crystals would react in time, or whether this interface could be grown. Other faces, endings or oxygen contents can give very different values."], "caution": "Some of these results are doubtful; see the notes after them.", "substrate": {"formula": "NbRu", "space_group": "P4/mmm", "lattice_lengths_A": [3.039, 3.039, 3.399], "face": "(110)", "cells_in_the_ending": 1, "outer_planes_before_relaxing": "NbRu, NbRu at 2.1 Å", "on_the_relaxed_bare_face": "each element's outermost atom lies at a depth of 0.0 Å for Nb and 0.3 Å for Ru", "bare_work_function_eV": 4.55}, "film": {"formula": "W", "space_group": "Pm-3n", "lattice_lengths_A": [5.037, 5.037, 5.037], "face": "(111)", "cells_in_the_ending": 1, "outer_planes_before_relaxing": "W₃, W at 0.7 Å, W₃ at 1.5 Å, W at 2.2 Å", "note": "The lattice lengths are the unstrained crystal's, and the bare levels the strained film's.", "bare_work_function_eV": 4.5}, "fit": "2 cells of W(111) on 6 of NbRu(110), with [10-1] along [001], in 87.6 Å² and 136 atoms; the film is strained by +4.5% and −4.6% in the plane and +0.3% along its normal", "values": {"work_of_separation_J_per_m2": 5.52, "shortest_distance_across_A": 2.44, "contact_potential_eV": -0.05}, "standard_errors": {"work_of_separation_J_per_m2": 0.04, "contact_potential_eV": 0.07, "shortest_distance_across_A": 0.03}, "definitions": {"work_of_separation_J_per_m2": "The energy to part the interface into two relaxed slabs, with the film still strained.", "shortest_distance_across_A": "The shortest distance between an atom of the substrate and one of the film.", "contact_potential_eV": "The film's work function less the substrate's, on the bare faces that join.", "standard_errors": "Rough allowances for tied endings, a field in a slab, charge in r²SCAN's bands or a semimetal's gap on the k-mesh. They aren't statistical, and leave out the method's own error."}, "search": ["the learned potential PET-MAD, with D3's dispersion, relaxed 32 placings of 2 pairs of endings, and has a work of separation of 5.74 J/m² for this one", "NbRu ends, before relaxing and in one cell of its face, in NbRu, NbRu at 2.1 Å", "W ends, before relaxing and in one cell of its face, in W₃, W at 0.7 Å, W₃ at 1.5 Å, W at 2.2 Å"], "other_endings": ["in the same DFT with W ending in W, W₃ at 0.7 Å, W at 1.5 Å, W₃ at 2.2 Å, which ranks 0.09 J/m² behind: contact potential −0.19 eV and work of separation 5.43 J/m², with a bare work function of 4.36 eV for W and W–Ru nearest across (its joined cell's furthest atom, of Ru, moved 1.17 Å)", "another pair of endings ties with the first, in this ranking or in the potential's alone, so its values could have come first"], "bonding": "shortest distance across 2.44 Å (W–Ru, the film's atom first); contacts within 1.17 times their covalent radii and 0.7 Å of both atoms' shortest: W–Ru 21.7 per nm² at 2.44–3.24 Å, W–Nb 24.0 per nm² at 2.56–3.27 Å", "structure": {"cell_A": [[6.797, 0.0, 0.0], [0.0, 12.892, 0.0], [0.0, 0.0, 38.4]], "symbols": "Nb Ru Nb Ru Nb Ru Nb Ru Nb Ru Nb Ru Nb Ru Nb Ru Nb Ru Nb Ru Nb Ru Nb Ru Nb Ru Nb Ru Nb Ru Nb Ru Nb Ru Nb Ru Nb Ru Nb Ru Nb Ru Nb Ru Nb Ru Nb Ru Nb Ru Nb Ru Nb Ru Nb Ru Nb Ru Nb Ru Nb Ru Nb Ru Nb Ru Nb Ru Nb Ru Nb Ru W W W W W W W W W W W W W W W W W W W W W W W W W W W W W W W W W W W W W W W W W W W W W W W W W W W W W W W W W W W W W W W W", "substrate_atoms": 72, "positions_from_the_learned_potential_A": [[6.71, 2.15, 7.54], [1.79, 4.29, 7.72], [0.02, 12.89, 9.7], [1.67, 2.14, 9.76], [6.79, 2.15, 11.91], [1.71, 12.89, 11.92], [0.01, 12.89, 14.07], [1.54, 2.23, 13.99], [0.08, 2.35, 16.24], [1.57, 0.18, 16.14], [0.11, 0.24, 18.61], [2.14, 2.3, 18.61], [6.71, 6.45, 7.54], [1.79, 8.58, 7.72], [0.02, 4.29, 9.7], [1.67, 6.44, 9.76], [6.79, 6.45, 11.91], [1.71, 4.3, 11.92], [6.79, 4.54, 14.16], [1.83, 6.41, 14.09], [6.47, 6.22, 16.61], [1.83, 4.28, 16.29], [6.71, 3.8, 18.67], [1.44, 6.38, 18.28], [6.71, 10.74, 7.54], [1.79, 12.88, 7.72], [0.02, 8.59, 9.7], [1.67, 10.74, 9.76], [6.79, 10.74, 11.91], [1.71, 8.59, 11.92], [6.74, 8.39, 14.15], [1.53, 10.7, 14.02], [0.46, 10.78, 16.54], [1.46, 8.44, 16.17], [6.49, 8.64, 18.63], [1.02, 10.8, 19.47], [3.31, 2.15, 7.54], [5.19, 4.29, 7.72], [3.42, 12.89, 9.7], [5.07, 2.14, 9.76], [3.39, 2.15, 11.91], [5.11, 12.89, 11.92], [3.47, 12.87, 14.06], [5.28, 2.22, 14.03], [3.3, 2.07, 16.04], [5.38, 0.01, 16.08], [3.35, 12.61, 18.01], [4.91, 2.05, 17.88], [3.31, 6.45, 7.54], [5.19, 8.58, 7.72], [3.42, 4.29, 9.7], [5.07, 6.44, 9.76], [3.39, 6.45, 11.91], [5.11, 4.3, 11.92], [3.36, 4.25, 14.04], [4.88, 6.45, 14.07], [3.29, 6.49, 16.4], [4.86, 4.3, 16.16], [3.92, 4.43, 18.97], [4.16, 7.1, 18.74], [3.31, 10.74, 7.54], [5.19, 12.88, 7.72], [3.42, 8.59, 9.7], [5.07, 10.74, 9.76], [3.39, 10.74, 11.91], [5.11, 8.59, 11.92], [3.37, 8.69, 14.16], [5.37, 10.66, 14.09], [3.42, 10.79, 15.91], [5.15, 8.53, 16.25], [2.82, 9.36, 18.29], [5.2, 10.8, 17.94], [0.8, 6.62, 30.86], [3.59, 6.23, 30.31], [2.36, 10.77, 30.29], [6.69, 9.53, 30.29], [4.19, 8.8, 29.7], [1.73, 5.05, 29.02], [5.92, 6.54, 28.95], [1.61, 8.18, 29.02], [0.83, 10.85, 28.18], [3.4, 10.33, 27.51], [5.89, 8.7, 27.49], [3.36, 7.12, 27.48], [0.83, 6.55, 26.76], [1.69, 9.22, 26.04], [5.93, 10.83, 26.05], [5.08, 5.99, 26.05], [4.24, 8.66, 25.31], [6.78, 8.12, 24.58], [2.53, 6.49, 24.58], [6.75, 4.88, 24.56], [0.83, 10.79, 23.85], [5.11, 7.02, 23.09], [2.59, 8.61, 23.14], [5.11, 10.2, 23.15], [0.84, 6.45, 22.44], [3.41, 5.86, 21.65], [2.5, 10.73, 21.71], [0.04, 9.17, 21.61], [4.36, 8.6, 20.9], [1.61, 4.74, 20.32], [6.09, 6.46, 20.24], [1.9, 7.85, 20.38], [4.2, 0.17, 30.86], [0.19, 12.68, 30.31], [5.76, 4.33, 30.29], [3.29, 3.08, 30.29], [0.79, 2.36, 29.7], [5.13, 11.5, 29.02], [2.52, 0.09, 28.95], [5.01, 1.73, 29.02], [4.23, 4.41, 28.18], [6.8, 3.88, 27.51], [2.49, 2.25, 27.49], [6.76, 0.68, 27.48], [4.23, 0.11, 26.76], [5.09, 2.77, 26.04], [2.53, 4.38, 26.05], [1.68, 12.44, 26.05], [0.82, 2.22, 25.31], [3.35, 1.69, 24.59], [5.9, 0.06, 24.59], [3.37, 11.33, 24.57], [4.22, 4.35, 23.84], [1.63, 0.58, 23.13], [5.9, 2.19, 23.13], [1.67, 3.76, 23.14], [4.2, 0.03, 22.47], [6.7, 12.34, 21.67], [5.83, 4.27, 21.57], [3.34, 2.74, 21.58], [0.72, 2.14, 20.9], [4.84, 11.26, 20.28], [2.45, 0.14, 20.45], [5.03, 1.43, 20.24]], "relaxed_positions_A": [[6.71, 2.15, 7.54], [1.79, 4.29, 7.72], [0.02, 12.89, 9.7], [1.67, 2.14, 9.76], [6.79, 2.15, 11.91], [1.71, 12.89, 11.92], [0.0, 12.94, 14.06], [1.75, 2.22, 13.96], [0.09, 2.3, 16.2], [1.62, 0.15, 16.05], [0.24, 0.28, 18.59], [2.33, 2.42, 18.74], [6.71, 6.45, 7.54], [1.79, 8.58, 7.72], [0.02, 4.29, 9.7], [1.67, 6.44, 9.76], [6.79, 6.45, 11.91], [1.71, 4.3, 11.92], [6.78, 4.33, 14.14], [1.56, 6.39, 14.12], [6.53, 6.27, 16.58], [1.81, 4.31, 16.33], [6.82, 3.78, 18.68], [1.49, 6.39, 18.28], [6.71, 10.74, 7.54], [1.79, 12.88, 7.72], [0.02, 8.59, 9.7], [1.67, 10.74, 9.76], [6.79, 10.74, 11.91], [1.71, 8.59, 11.92], [6.76, 8.54, 14.19], [1.57, 10.73, 14.01], [0.67, 10.78, 16.62], [1.53, 8.43, 16.18], [6.53, 8.65, 18.64], [1.0, 10.8, 19.55], [3.31, 2.15, 7.54], [5.19, 4.29, 7.72], [3.42, 12.89, 9.7], [5.07, 2.14, 9.76], [3.39, 2.15, 11.91], [5.11, 12.89, 11.92], [3.47, 12.82, 14.12], [5.03, 2.18, 14.03], [3.27, 2.14, 16.18], [5.42, -0.03, 16.12], [3.41, 12.62, 18.01], [5.01, 2.06, 17.87], [3.31, 6.45, 7.54], [5.19, 8.58, 7.72], [3.42, 4.29, 9.7], [5.07, 6.44, 9.76], [3.39, 6.45, 11.91], [5.11, 4.3, 11.92], [3.35, 4.4, 14.07], [5.13, 6.44, 14.08], [3.33, 6.5, 16.38], [4.91, 4.32, 16.16], [4.04, 4.5, 18.95], [4.18, 7.18, 18.74], [3.31, 10.74, 7.54], [5.19, 12.88, 7.72], [3.42, 8.59, 9.7], [5.07, 10.74, 9.76], [3.39, 10.74, 11.91], [5.11, 8.59, 11.92], [3.38, 8.57, 14.12], [5.37, 10.7, 14.08], [3.5, 10.71, 15.89], [5.17, 8.56, 16.28], [2.96, 9.47, 18.39], [5.32, 10.82, 17.89], [0.9, 6.7, 30.86], [3.69, 6.31, 30.31], [2.46, 10.85, 30.29], [6.79, 9.61, 30.3], [4.29, 8.89, 29.7], [1.83, 5.14, 29.02], [6.02, 6.62, 28.96], [1.72, 8.26, 29.02], [0.93, 10.94, 28.18], [3.5, 10.41, 27.51], [5.99, 8.78, 27.5], [3.46, 7.2, 27.48], [0.93, 6.63, 26.77], [1.79, 9.3, 26.05], [6.03, 10.91, 26.05], [5.18, 6.08, 26.06], [4.34, 8.74, 25.32], [6.89, 8.2, 24.59], [2.64, 6.55, 24.58], [6.87, 4.95, 24.58], [0.94, 10.85, 23.85], [5.21, 7.08, 23.1], [2.68, 8.67, 23.15], [5.21, 10.28, 23.14], [0.96, 6.5, 22.42], [3.52, 5.89, 21.64], [2.62, 10.75, 21.69], [0.14, 9.19, 21.64], [4.44, 8.64, 20.94], [1.73, 4.77, 20.31], [6.19, 6.5, 20.22], [1.98, 7.89, 20.35], [4.3, 0.26, 30.86], [0.29, 12.76, 30.31], [5.86, 4.41, 30.29], [3.39, 3.16, 30.3], [0.89, 2.44, 29.7], [5.23, 11.58, 29.02], [2.62, 0.18, 28.96], [5.12, 1.82, 29.02], [4.33, 4.49, 28.18], [6.9, 3.96, 27.51], [2.59, 2.33, 27.5], [6.86, 0.76, 27.48], [4.33, 0.19, 26.77], [5.19, 2.86, 26.05], [2.63, 4.46, 26.05], [1.78, 12.52, 26.06], [0.91, 2.3, 25.32], [3.46, 1.77, 24.59], [6.01, 0.13, 24.59], [3.49, 11.4, 24.59], [4.33, 4.4, 23.84], [1.73, 0.63, 23.14], [6.0, 2.25, 23.12], [1.76, 3.81, 23.13], [4.3, 0.07, 22.47], [6.82, 12.38, 21.68], [5.97, 4.34, 21.58], [3.46, 2.77, 21.61], [0.83, 2.15, 20.92], [4.98, 11.27, 20.26], [2.57, 0.16, 20.43], [5.14, 1.46, 20.25]], "largest_force_eV_per_A": 0.071}, "notes_on_the_results": {"warnings": ["The joined cell has rearranged, moving an atom of Ru in NbRu by 1.4 Å, and another search could end elsewhere."]}, "run_times": ["structure search with the learned potential PET-MAD and D3 (136 atoms): 346 s on 16 vCPUs (AMD EPYC).", "r²SCAN+rVV10 relaxation of a slab in our DFT code, 5 runs (64 to 136 atoms): 208 to 1,558 s each on 16 vCPUs (Intel Xeon).", "r²SCAN+rVV10 single point of a slab in our DFT code, 2 runs (136 atoms): 361 to 400 s each on 60 vCPUs (AMD EPYC, Intel Xeon).", "r²SCAN+rVV10 single point of a slab in our DFT code, 3 runs (64 to 72 atoms): 143 to 183 s each on 16 vCPUs (Intel Xeon)."]}